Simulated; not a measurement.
{"formula": "CsLiTiF6", "space_group": "Pbcn", "property": "refractive index and optical absorption", "method": {"name": "r²SCAN by independent particles, moved to HSE06's gap, without excitons, local fields, phonons or spin–orbit coupling", "program": "dft", "known_error": "In our tests on 54 crystals with direct gaps over 1.2 eV, it missed the refractive index measured below the gap by 3% on average, while Abbe numbers were about a quarter too high, and absorption near the edge was often only half the measured."}, "notes": ["The onsets share the error of HSE06's gap. We have no test on such crystals, and in our tests on other compounds of early transition metals HSE06 was usually wider than the measured gap, mostly an edge of absorption, by 0.4 to 1.0 eV.", "Coordinates of k are in the reciprocal axes of the conventional cell.", "The remaining notes are on the crystal's structure and ground state.", "The gap of a halide in r²SCAN is typically 25 to 35% too narrow, by our tests."], "structure": {"cell": {"a": 9.207, "b": 11.963, "c": 10.184}, "sites": [["Cs", "4c", 0, 0.1263, 0.25], ["Cs", "4c", 0, 0.696, 0.25], ["Li", "8d", 0.1818, 0.388, 0.0746], ["Ti", "8d", 0.2242, 0.3926, 0.4301], ["F", "8d", 0.0207, 0.3728, 0.4376], ["F", "8d", 0.0764, 0.0984, 0.9197], ["F", "8d", 0.206, 0.4578, 0.8832], ["F", "8d", 0.2177, 0.3427, 0.2551], ["F", "8d", 0.2237, 0.4517, 0.6021], ["F", "8d", 0.2427, 0.248, 0.5005]], "relaxed_in": "r²SCAN", "starting_structure": "a measured one from the Crystallography Open Database"}, "values": {"refractive_index_at_long_wavelengths": 1.52, "electronic_permittivity": 2.3, "refractive_index_at_589_nm": 1.53, "refractive_index_at_589_nm_by_polarisation": {"along a": 1.54, "along b": 1.53, "along c": 1.52}, "birefringence_at_long_wavelengths": 0.015, "birefringence_at_589_nm": 0.017, "abbe_number": 57, "onset_of_direct_absorption_at_1_per_μm_eV": 7.18, "onset_above_band_gap_eV": 0.04, "onset_of_direct_absorption_at_10_per_μm_eV": 7.49, "direct_absorption_at_589_nm_per_μm": 0, "efficiency_of_an_ideal_solar_cell_0.5_μm_thick_by_direct_absorption_percent": 0.0}, "ground_state": {"method": "r²SCAN", "program": "dft", "energy_above_hull_meV_per_atom": 0, "magnetic_order": "none"}, "notes_on_the_results": {"notes": ["Every transition is moved up by 1.66 eV, which makes the least direct gap 7.14 eV, as in HSE06. That is also its band gap.", "The transition across r²SCAN's least direct gap, at a point near k = (0.39, 0, 0), is allowed: its Kane energy 2|p|²/m is 2.30 eV, as a mean over polarisations (2.6 along a, 2.2 along b and 2.1 along c). Several states lie at each end, and the Kane energy is summed over those at one end.", "The polarisations' onsets lie close together: their spread, from where one reaches 1 per μm to where all do, is 0.01 eV.", "Up to 14 eV, the mean ε₂, smoothed by 0.1 eV, has 5 peaks, of which the lowest in energy and the most prominent are 4.8 at 7.8 eV, 0.85 at 8.8 eV, 2.7 at 10.4 eV and 3.3 at 11.4 eV."]}, "run_times": {"this_property": ["HSE06 single point with band energies (72 atoms, 4 k-points, bands at 5 k-points): 55 s on 32 vCPUs (Intel Xeon).", "r²SCAN single point with independent-particle optics (72 atoms, 3×3×3 k-mesh, 534 bands, k·p interpolation between the k-points): 4.4 min on 16 vCPUs (Intel Xeon).", "r²SCAN single point with independent-particle optics (72 atoms, 3×3×3 k-mesh, 1 k-point for the optics, 181 empty bands): 66 s on 16 vCPUs (Intel Xeon).", "Together these used 2.0 vCPU-hours."]}}